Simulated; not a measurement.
{"formula": "YCoPdSi2", "space_group": "I-4m2", "property": "electric field gradients and quadrupole couplings", "method": {"name": "r²SCAN", "program": "our DFT code", "known_error": "In our tests on 74 crystals, none a known magnet or with a U, 83 quadrupole couplings lay typically 10% from the measured ones, but small ones can be far off, and in four salts with nearly degenerate d orbitals Fe's Mössbauer splittings were mostly 1.6 to 3 times too large."}, "notes": ["The gradients are for atoms at rest. Vzz is the tensor's principal value of largest size. A coupling is the size of eQVzz/h, for the isotope's tabulated quadrupole moment Q (Stone, IAEA, INDC(NDS)-0833, 2021).", "The gradient at Pd is what is left of large parts that cancel. In our repeats of gradients over 0.3 × 10²¹ V/m² that passed our other checks, our DFT code's and VASP's sizes differed by over a quarter at 3 of 36 sites of Pd and 12 of 55 of Pt.", "The gradients are those of the magnetic state, whose order, uneven filling of the orbitals or slight distortion can give a site a gradient or an asymmetry that the structure's symmetry forbids. Where it makes a site's atoms differ, the largest is given. An NQR line leaves out the hyperfine field of that order, which would split it.", "The remaining notes are on the crystal's structure and ground state.", "r²SCAN puts the magnetic metals Cr, Fe and Co too low in energy beside many of their compounds, so one that has been made can seem unstable, most of all where that element is among its competing phases.", "r²SCAN can give a metal moments that are too large, or that the real one lacks, and can choose the wrong order."], "caution": "Some of these results are doubtful; see the notes after them.", "structure": {"cell": {"a": 4.032, "c": 9.833}, "sites": [["Y", "2a", 0, 0, 0], ["Co", "2c", 0, 0.5, 0.25], ["Pd", "2d", 0, 0.5, 0.75], ["Si", "4e", 0, 0, 0.3779]], "relaxed_in": "r²SCAN", "starting_structure": "a calculated one from the Open Quantum Materials Database"}, "values": {"sites": {"Y": {"Vzz_1e21_V_per_m2": -1.05, "asymmetry": 0.03}, "Co": {"Vzz_1e21_V_per_m2": -0.81, "asymmetry": 0.06, "Vzz_axis": "along c", "isotope": "59Co", "quadrupole_coupling_size_MHz": 8.27, "highest_NQR_line_MHz": 1.77}, "Pd": {"Vzz_1e21_V_per_m2": 0.44, "asymmetry": 0.1, "isotope": "105Pd", "quadrupole_coupling_size_MHz": 6.98, "highest_NQR_line_MHz": 2.09}, "Si": {"Vzz_1e21_V_per_m2": 1.43, "asymmetry": 0.02}}}, "ground_state": {"method": "r²SCAN", "program": "our DFT code", "energy_above_hull_meV_per_atom": 25, "magnetic_order": "antiferromagnetic"}, "notes_on_the_results": {"notes": ["By Löwdin's projections, Co's d orbitals hold 7.87 electrons, and dxy + dx²−y² − (dxz + dyz)/2 − dz² is −0.04, with z along the axis of Vzz. These counts move charge from anions to cations, so they compare only between sites with like neighbours, and to about 0.03 electron. A positive imbalance makes Vzz more positive, but uneven p orbitals, which aren't counted, often outweigh it.", "At Y, Pd and Si, a coarser mesh of k-points may change the gradient by up to a quarter, or by 0.04 × 10²¹ V/m² where it is small."]}, "run_times": {"this_property": ["Our DFT code, r²SCAN single point with electric field gradients, 2 runs (10 atoms, spin-polarised): 81 s (11×11×11 k-mesh) and 2.5 min (2,400 k-points) on 16 vCPUs (AMD EPYC).", "Our DFT code, r²SCAN single point (10 atoms, 576 k-points, spin-polarised): 55 s on 16 vCPUs (AMD EPYC).", "Together these used 76 vCPU-minutes."]}}